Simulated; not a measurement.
{"formula": "Li2CdFeCl6", "space_group": "P1", "property": "effective masses", "method": {"name": "r²SCAN+U without spin–orbit coupling or phonons, as the bare bands' conductivity masses, averaged over each edge's carriers at 300 K", "program": "The DFT code and BoltzTraP2 26.3.1"}, "notes": ["A carrier's mass is the harmonic mean over directions.", "The distance to the next band is the least at one k-point, among the states within 0.1 eV of the edge.", "The moments are held in their order, which a real crystal may have lost at 300 K. Another order, even of nearly the same energy, can halve or double a heavy mass.", "Values are capped at 50 mₑ. A heavier mass is only rough, and the interpolation's noise can make it far too light.", "These masses can depend strongly on the U, and with the same U two codes differed by a quarter in one of our tests. Real carriers in such a crystal may hop as small polarons, which are left out.", "The remaining notes are on the crystal's structure and ground state.", "In our tests on five chlorides and bromides, the gap in r²SCAN with a U was up to 1.5 eV too narrow.", "r²SCAN+U can choose the wrong magnetic order, or give one to a crystal that really has none.", "With a U, an order of the d orbitals can distort a crystal far more than it really does."], "caution": "Some of these results are doubtful; see the notes after them.", "structure": {"cell": {"a": 6.35, "b": 6.398, "c": 6.898, "alpha": 62.75, "beta": 63.01, "gamma": 60.4}, "sites": [["Li", "1a", 0, 0, 0], ["Li", "1a", 0.496, 0.4859, 0.5165], ["Cd", "1a", 0.301, 0.2985, 0.0978], ["Fe", "1a", 0.803, 0.8041, 0.5848], ["Cl", "1a", 0.068, 0.7196, 0.7985], ["Cl", "1a", 0.2078, 0.5928, 0.3081], ["Cl", "1a", 0.4039, 0.0751, 0.7999], ["Cl", "1a", 0.5939, 0.8814, 0.3145], ["Cl", "1a", 0.7144, 0.4043, 0.8013], ["Cl", "1a", 0.8867, 0.2071, 0.309]], "relaxed_in": "r²SCAN+U (U = 2.5 eV on Fe)", "starting_structure": "a calculated one from the Alexandria database"}, "values": {"electron_mass_mₑ": 5.1, "electron_masses_by_direction_mₑ": {"at 4° from [1−1−1]": 3.1, "at 9° from [11−1]": 4.2, "at 6° from [1−11]": 34}, "electron_density_of_states_mass_mₑ": 5.3, "effective_density_of_conduction_states_at_300_K_per_cm3": 3.1e+20, "distance_to_the_next_conduction_band_of_its_spin_eV": 0.15, "hole_mass_mₑ": 34, "hole_masses_by_direction_mₑ": {"at 12° from b": 16, "at 13° from [10−1]": 42, "along [1−11]": "over 50"}, "hole_density_of_states_mass_mₑ": 16, "effective_density_of_valence_states_at_300_K_per_cm3": 1.6e+21, "distance_to_the_next_valence_band_of_its_spin_eV": 0.57}, "ground_state": {"method": "r²SCAN+U", "program": "dft", "energy_above_hull_meV_per_atom": 28, "magnetic_order": "antiferromagnetic"}, "notes_on_the_results": {"notes": ["Holes: 16.5 mₑ at 12° from b, 42.2 at 13° from [10−1] and 190 along [1−11], with a harmonic mean of 33.5. Their density-of-states mass, with all bands and valleys, is 16.2 mₑ. At the edge's own wavevector, the next band of its spin lies 0.59 eV lower. Among the states within 0.1 eV of the edge, that vertical distance falls to about 0.57 eV.", "The magnetic cell is twice as large as the crystal's primitive cell. That folds the bands, so the next band can be the same one, brought from another wavevector.", "The remaining notes are on the crystal's structure and ground state.", "The crystal's relaxation began in space group R3 with 10 atoms in the primitive cell, and didn't keep that symmetry."], "on_the_method": {"known_error": "We have no test on magnets or on bands as narrow as its electrons' and holes', whose masses depend strongly on the functional and the U, and whose real carriers often hop as small polarons."}}, "run_times": {"this_property": ["r²SCAN+U single point with band energies, 4 runs (20 atoms, 105 k-points, spin-polarised): from 80 s (bands at 71 k-points) to 6.1 min (bands at 320 k-points) on 16 vCPUs (Intel Xeon), summing to 13 min.", "BoltzTraP2, band interpolation and Boltzmann transport (20 atoms, 10 bands, 272 irreducible k-points): 3 s on 4 vCPUs (Intel Xeon).", "Together these used 3.5 vCPU-hours."]}}